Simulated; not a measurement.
{"property": "capture of carriers at a defect's level", "host": "β-Ga₂O₃", "formula": "Ga2O3", "space_group": "C2/m", "defect": "C on a site of O next to Si on a site of Ga", "symbol": "C_O–Si_Ga", "level": "(+3/+2)", "lies_on": "site 1 of Ga's 2 kinds (4 O at a mean 1.84 Å in the crystal) and site 1 of O's 3 kinds (3 Ga at a mean 1.91 Å in the crystal)", "series": ["Capture at the levels of C_O–Si_Ga in β-Ga₂O₃", "Capture at the (+3/+2) level of C_O in β-Ga₂O₃, alone and with a neighbouring defect", "Capture at the (+3/+2) level of Si_Ga in β-Ga₂O₃, alone and with a neighbouring defect"], "method": "Every value is calculated by DFT, and not measured, in our plane-wave PAW DFT code. Each is under its method's name: the screened hybrid HSE06; DD-r²SCAN, which is r²SCAN with a share of 1/ε∞ = 0.265 of unscreened exact exchange; the middle-range hybrid HISS; or plain r²SCAN, whose gap is too narrow. The cell has 170 sites, on r²SCAN's lattice, with one mean-value k-point and smooth cutoffs centred on 510 eV (HSE06 and HISS) and 540 eV (DD-r²SCAN and r²SCAN). Each charge's start came from a search of many sites, shapes and spins in r²SCAN and HSE06, on an earlier build. HSE06 relaxed those starts. To find two states that a downhill path joins, one charge's structure is then given the other charge and relaxed. Each method relaxed both states at those spins, and followed each along the line through the minima, with closed shells kept unpolarised. Lower electronic states were searched for at both minima's structures, and not at the other points. The points take a looser SCF tolerance than the default, which moved a test's energy by under 0.2 meV. Where the carrier leaves its orbital on the defect, the difference of the two curves is extended as a straight line. Levels have Kumagai and Oba's correction (Phys. Rev. B 89, 195205), and count from that method's own band edges. The ions beyond the cell are added, as a second vibration that a point charge displaces, to the relaxation energies, Huang–Rhys factors, light, barriers and cross-sections. Cross-sections follow Alkauskas, Yan and Van de Walle (Phys. Rev. B 90, 075202), on each method's anharmonic curves. All take HSE06's electron–phonon coupling with the bands within 26 meV of the edge, uncorrected for the cell's charge, and a point charge's Sommerfeld factor at HSE06's harmonic mean mass. That analysis is by our own code. There is no spin–orbit coupling, dispersion term, vibrational entropy or narrowing of the gap by vibrations.", "lab_check": {"result": "This kind missed most of the marks that were set before it was compared with measurements. Only its levels passed. The figures are HSE06's, mostly for Si, Ge and GaN, and no gate oxide or silicon nitride was checked.", "levels": "Passed in HSE06 and DD-r²SCAN, and missed in the other two. 55 of 57 were found, and missed by 0.13 eV on average (10% of the gap), and by up to 0.67. DD-r²SCAN's missed by 0.13, HISS's by 0.18 and r²SCAN's by 0.28. Differences within a host missed by 0.14 eV, which is 90% of their mean size, though those over 0.2 eV had the right sign in 93% of pairs. The only three in oxides (Ga₂O₃ and ZnO) were all about 0.4 eV too shallow (34 to 71% of their depth). HSE06's gaps of GaN and AlN are 8% too narrow, and the other hybrids' 5 to 16% too wide. Oxides' gaps may be further off.", "relaxation_energies": "Missed. 20 were too large by 0.17 eV on average (53% of the measured mean), as an offset and not a factor, and the other hybrids' were larger still. In GaN about 0.07 eV of that comes from how the measured ones are defined. Changes within a host were good to 28%, and those over 0.1 eV had the right sign in 96% of pairs. Ten phonon energies were 37% too low, largely as they leave out the ions beyond the cell.", "light": "Missed. All 16 energies were too low, by 0.45 eV on average (17%; DD-r²SCAN's missed by 12% and HISS's by 11%) and by up to 1.3 in ZnO, though changes over 0.2 eV within a host all had the right sign. Ten widths in GaN were within 11% on average, but their order was unreliable.", "cross_sections": "Missed badly. 30 of 44 got a value. The 16 that release under three times their relaxation energy were off by a median factor of 10, and by up to 10⁵. The other 14 were off by a median factor of about 6,000, and by up to 10¹⁰ or more, nearly all too low, as were all 7 at attractive centres.", "barriers": "Missed. The cross-sections' own had a value for only 11, which missed by 0.02 eV on average, or as much as their size. Of the 16 classical barriers on the curves, 8 were under 0.1 eV, and the rest were 0.12 to 2.3 eV. So a high barrier or a small cross-section here doesn't show that the real capture is slow."}, "known_error": "A random sample, of 69 levels of 25 defects, was repeated in HSE06 in a cell about twice as large, at one k-point. In gaps over 2 eV the levels moved by 0.3% of the gap on average, the relaxation energies by 1.5% of their mean and the barriers by 5% of theirs. In narrower gaps those were 1.3%, 7% and 27%, the last mostly in a few cases. Cross-sections typically moved under twofold, but at worst by over 10⁵ (in Ge). By the later, fuller set of those repeats, about one in nine distances between the minima, and one in seven Huang–Rhys factors, moved by 10% or more. Searching 26 crossings in all coordinates changed their barriers by about 20% of their mean, and lowered 5 by over 0.1 eV. In a small cell, VASP's HSE06 repeated 172 sums of the two relaxation energies to 0.3% of their mean in the wider gaps, and to 0.5% in the narrower. In one more it ended in another electronic state, and was 55% higher. A barrier that rests on an extended curve is rough. Searching 61 defects again, with three times the random moves, found a lower state at 7 of their 183 stable charges (4%).", "definitions": "Q is the mass-weighted distance along the straight line from the higher charge's minimum (x = 0) to the lower's (x = 1). A charge's relaxation energy is its energy at the other's structure above its own minimum. Its phonon energy is from the cell's curvature along Q about that minimum, and its Huang–Rhys factor counts the phonons in its relaxation. A barrier on the curves is the least classical energy at which the two states meet, with the carrier at its band's edge. Tunnelling or a crossing off the line can make a real activation energy far lower, and a repulsive centre's field adds to it. Marcus's is (released − λ)²/4λ, for the mean relaxation energy λ, where the two are within twofold. A capture is inverted if it releases more than the final charge's relaxation energy. Light's energies are vertical ones, between the level and that band's edge. They're given where they lie in the gap and both charges keep the carrier on the defect, and don't show that it glows. A width is at half height, for a Gaussian. It takes one vibration along the line for all those in the cell, and so is narrower than they would give wherever soft and stiff ones both take part. A cross-section is for direct capture by many phonons alone, into one final structure, and is the coefficient over √(3kT/m), with the density-of-states mass. It leaves out capture through excited or hydrogen-like states, other vibrations, Auger capture and light, so a real one can be far larger. The carrier is taken to be in its band, though many oxides trap holes by themselves. A host's atom between the sites, with an empty site beside it, has sometimes just swung aside by about 1 Å, with its bonds whole. A small v is a vacancy.", "notes_with_values_in_HSE06_unless_they_name_another_method": ["In this host HSE06 traps a hole with no defect, about 0.24 eV from its band's edge. So a defect binds one only by as much as its level is deeper than that.", "Some of these results are doubtful; see the notes after them."], "band_gap_eV": {"HSE06": 4.21, "DD-r²SCAN": 5.54, "HISS": 5.39, "r²SCAN": 3.02}, "level_above_valence_band_eV": {"HSE06": 2.24, "DD-r²SCAN": 2.87, "HISS": 2.89, "r²SCAN": 1.28}, "distance_between_the_minima_u½Å": {"HSE06": 2.61, "DD-r²SCAN": 2.68, "HISS": 2.72, "r²SCAN": 2.54}, "longest_move_of_an_atom_Å": {"HSE06": 0.15, "DD-r²SCAN": 0.16, "HISS": 0.16, "r²SCAN": 0.14}, "part_of_each_relaxation_energy_from_ions_beyond_the_cell_eV": 0.3, "states": [{"charge": 3, "net_spin_μB": 0, "structure_in_HSE06": "One O lies between the sites, with 1 C at 1.27 Å and 2 Ga at 2.02 to 2.42 Å. One C lies 0.94 Å from a 3-fold site of O, with 1 O at 1.27 Å, 1 Si at 1.91 Å and 1 Ga at 2.12 Å. One Si lies on a 4-fold site of Ga, with 3 O at 1.62 to 1.64 Å and 1 C at 1.91 Å. A 3-fold site of O is empty, 1.02 Å from the O, 2.20 Å from the C and 3.24 Å from the Si.", "relaxation_energy_eV": {"HSE06": 1.38, "DD-r²SCAN": 1.48, "HISS": 1.51, "r²SCAN": 1.27}, "phonon_energy_meV": {"HSE06": 38, "DD-r²SCAN": 39, "HISS": 39, "r²SCAN": 38}, "Huang_Rhys_factor": {"HSE06": 32.0, "DD-r²SCAN": 34.0, "HISS": 35.0, "r²SCAN": 30.0}}, {"charge": 2, "net_spin_μB": 1, "structure_in_HSE06": "One C lies 0.83 Å from a 3-fold site of O, with 1 O at 1.41 Å, 1 Si at 1.84 Å and 1 Ga at 2.06 Å. One Si lies on a 4-fold site of Ga, with 3 O at 1.64 to 1.66 Å and 1 C at 1.84 Å. Those two atoms are 1.84 Å apart. Of the host's other atoms, these have drawn apart: O–Ga from 1.94 to 3.10 Å.", "relaxation_energy_eV": {"HSE06": 1.34, "DD-r²SCAN": 1.43, "HISS": 1.46, "r²SCAN": 1.26}, "phonon_energy_meV": {"HSE06": 36, "DD-r²SCAN": 36, "HISS": 36, "r²SCAN": 36}, "Huang_Rhys_factor": {"HSE06": 33.0, "DD-r²SCAN": 35.0, "HISS": 36.0, "r²SCAN": 31.0}}], "electron_capture": {"reaction": "C_O–Si_Ga(+3) + e⁻ → C_O–Si_Ga(+2)", "centre": "attractive", "energy_released_eV": {"HSE06": 1.97, "DD-r²SCAN": 2.68, "HISS": 2.5, "r²SCAN": 1.74}, "barrier_rests_on_an_extended_curve_in": "HSE06, DD-r²SCAN and r²SCAN", "barrier_on_the_curves_eV": {"HSE06": 0.08, "r²SCAN": 0.05}, "Marcus's_barrier_eV": {"HSE06": 0.07, "DD-r²SCAN": 0.26, "HISS": 0.17, "r²SCAN": 0.04}, "emitted_light_eV": {"HSE06": 0.63, "DD-r²SCAN": 1.25, "HISS": 1.04, "r²SCAN": 0.48}, "its_width_at_0_K_eV": {"DD-r²SCAN": 0.59, "HISS": 0.6}, "absorbed_light_that_frees_the_carrier_eV": {"HSE06": 3.35, "DD-r²SCAN": 4.15, "HISS": 4.01, "r²SCAN": 3.01}, "doubts_on_the_cross_section": "An attractive centre often captures much faster through its hydrogen-like states.", "direct_multiphonon_cross_section_at_300_K_cm²": {"HSE06": 6.9e-15, "DD-r²SCAN": 3.1e-17, "HISS": 3.2e-16, "r²SCAN": 1.4e-14}, "its_range_among_the_hybrids_in_decades": 2.3, "in_HSE06": {"coupling_eV_per_u½Å": 0.017, "coupling_taken_at": "C_O–Si_Ga(+2)", "Sommerfeld_factor_at_300_K": 23.0, "coefficient_at_300_K_cm³_per_s": 1.5e-07, "cross_section_cm²": {"150 K": 8.5e-15, "450 K": 6.8e-15}, "its_activation_energy_near_300_K_eV": 0.0}}, "hole_capture": {"reaction": "C_O–Si_Ga(+2) + h⁺ → C_O–Si_Ga(+3)", "centre": "repulsive", "energy_released_eV": {"HSE06": 2.24, "DD-r²SCAN": 2.87, "HISS": 2.89, "r²SCAN": 1.28}, "barrier_on_the_curves_eV": {"r²SCAN": 0.0}, "Marcus's_barrier_eV": {"HSE06": 0.14, "DD-r²SCAN": 0.34, "HISS": 0.33, "r²SCAN": 0.0}, "emitted_light_eV": {"HSE06": 0.86, "DD-r²SCAN": 1.39, "HISS": 1.38}, "its_width_at_0_K_eV": {"HSE06": 0.58, "DD-r²SCAN": 0.6, "HISS": 0.61}, "absorbed_light_that_frees_the_carrier_eV": {"HSE06": 3.58, "DD-r²SCAN": 4.29, "HISS": 4.35, "r²SCAN": 2.54}, "doubts_on_the_cross_section": "A point charge overstates the repulsion of so heavy or weakly screened a carrier.", "direct_multiphonon_cross_section_at_300_K_cm²": {"HSE06": "under 1e-24", "DD-r²SCAN": "under 1e-24", "HISS": "under 1e-24", "r²SCAN": "under 1e-24"}, "in_HSE06": {"coupling_eV_per_u½Å": 0.0028, "coupling_taken_at": "C_O–Si_Ga(+3)", "Sommerfeld_factor_at_300_K": 2.8e-09}}, "agreement_between_methods": {"the_level_lies": {"in the gap's upper half": "HSE06, DD-r²SCAN and HISS", "in the gap's lower half": "r²SCAN"}, "the_lower_barrier_on_the_curves_is": {"the electron's": "HSE06 and HISS", "neither, within 0.05 eV or both too high": "DD-r²SCAN", "the hole's": "r²SCAN"}, "the_electron's_capture_is": {"inverted": "HSE06, DD-r²SCAN, HISS and r²SCAN"}, "the_hole's_capture_is": {"inverted": "HSE06, DD-r²SCAN, HISS and r²SCAN"}, "range_of_λ_among_the_hybrids_as_percent_of_its_mean": 9}, "atoms_in_HSE06": {"orbital_that_takes_the_carrier": "By Löwdin's projections at x = 0.5 and one k-point, which can make like atoms differ, it has 58% on C1 (mostly p) and 17% on O1 (mostly p), and 1% on the half of the atoms that is furthest from the defect.", "bonds_and_near_distances_that_change_most_Å_from_+3_to_+2": ["Ga3–O1 2.420 → 2.173", "O1–C1 1.271 → 1.406", "O6–Ga6 2.243 → 2.131", "Ga1–O1 2.015 → 1.923", "Ga5–O2 2.239 → 2.157", "C1–Si1 1.912 → 1.838"], "columns": "atom | place at x = 0, in Å from the defect's middle | move to x = 1, in Å | moments at x = 0 and 1, in μB | Bader charges likewise", "nearest_atoms": ["O1 | 0.68 0.17 0.41 | 0.07 -0.05 -0.07 | 0.00 0.15 | -1.26 -1.24", "C1 | -0.52 -0.17 0.65 | -0.03 -0.14 0.01 | 0.00 0.53 | -0.08 -0.70", "Si1 | -1.48 -0.71 -0.91 | -0.02 -0.01 0.06 | 0.00 0.07 | 3.20 3.19", "O2 | -2.34 -2.08 -0.88 | -0.05 -0.01 -0.04 | 0.00 0.01 | -1.53 -1.52", "O3 | -2.42 0.61 -1.01 | -0.04 -0.01 -0.03 | 0.00 0.03 | -1.50 -1.51", "O4 | -0.27 -0.78 -2.02 | -0.04 -0.01 0.01 | 0.00 0.00 | -1.53 -1.53", "Ga1 | 1.85 0.68 1.97 | -0.04 -0.03 -0.12 | 0.00 0.01 | 1.97 1.97", "Ga2 | -1.43 0.78 2.32 | 0.05 -0.02 -0.10 | 0.00 0.03 | 1.95 1.91", "Ga3 | 1.73 -0.95 -1.46 | -0.08 0.03 0.12 | 0.00 0.01 | 2.03 2.04", "Ga4 | 1.72 2.41 -1.53 | -0.01 -0.01 0.01 | 0.00 0.00 | 2.02 2.01", "O5 | 1.83 0.69 -2.61 | -0.02 0.01 0.01 | 0.00 0.00 | -1.33 -1.33", "O6 | 0.41 -2.23 2.86 | 0.04 -0.06 0.06 | 0.00 0.02 | -1.34 -1.34", "Ga5 | -4.53 -2.28 -1.31 | 0.03 0.00 0.00 | 0.00 0.00 | 2.05 2.05", "Ga6 | 0.30 -3.86 4.39 | 0.00 0.03 -0.02 | 0.00 0.00 | 2.05 2.05"]}, "curves_in_HSE06": {"columns": "x | Q in u½Å | the cell's energy in eV above its own minimum, of C_O–Si_Ga(+3) | of C_O–Si_Ga(+2). Brackets mark a point that the curve leaves out, as one charge's electrons are changing their state there or before it, and a dash one that wasn't obtained.", "points": ["-1.40 | -3.66 | 2.613 | –", "-1.05 | -2.73 | 1.413 | –", "-0.70 | -1.83 | 0.612 | –", "-0.35 | -0.92 | 0.149 | (1.834)", "0.00 | 0.00 | 0.000 | 1.045", "0.25 | 0.65 | 0.072 | 0.587", "0.50 | 1.31 | 0.282 | 0.261", "0.75 | 1.96 | 0.621 | 0.065", "1.00 | 2.61 | 1.083 | 0.000", "1.37 | 3.57 | 1.965 | 0.141", "1.75 | 4.58 | 3.137 | 0.605", "2.14 | 5.59 | (4.493) | 1.411", "2.53 | 6.62 | (5.964) | 2.619"]}, "host_crystal": {"primitive_cell_Å": ["0.0000 3.0398 0.0000", "-1.3888 0.0000 5.6410", "6.1283 -1.5199 0.0022"], "supercell_matrix": [[-2, -2, -1], [-4, 1, 0], [1, -1, -2]], "nearest_image_Å": 12.6, "means_over_directions_in_r²SCAN": {"optical_permittivity": 3.78, "static_permittivity": 11.0, "mean_longitudinal_optical_phonon_meV": 80}, "masses_of_one_band_and_valley_in_HSE06": {"electron": {"density_of_states": 0.27, "harmonic_mean": 0.27}, "hole": {"density_of_states": 3.7, "harmonic_mean": 3.6}}}, "notes_on_the_results": {"notes_with_values_in_HSE06_unless_they_name_another_method": ["C_O–Si_Ga(+3) is never the lowest charge (a negative U), by at least 0.45 eV: +5 and +1 are equal at 2.13 eV from the valence band's edge, though their lowest states and its own aren't all on one kind of site.", "C_O–Si_Ga(+2) is never the lowest charge (a negative U), by at least 0.56 eV: +5 and +1 are equal at 2.13 eV from the valence band's edge, though their lowest states and its own aren't all on one kind of site.", "In the search for starts this pair at +3 and +2 lay above its separated parts at every Fermi level, so there it isn't bound, and would last only while they can't move."]}, "run_times": ["HSE06 relaxation and search for lower electronic states in our DFT code, 3 runs (170 atoms): 28 to 31 s each on one H100.", "HSE06 in our DFT code: both charges' relaxations, the points of both curves, and the searches for lower electronic states (170 atoms): 178 s on one H100.", "HSE06 relaxation of the perfect supercell, and band edges in the primitive cell, in our DFT code (170 atoms): 19 s on one H200.", "HSE06 electron–phonon couplings with the band edges in our DFT code (170 atoms): 168 s on one H100.", "DD-r²SCAN in our DFT code: both charges' relaxations, the points of both curves, and the searches for lower electronic states (170 atoms): 258 s on one H100.", "DD-r²SCAN relaxation of the perfect supercell, and band edges in the primitive cell, in our DFT code (170 atoms): 17 s on one H200.", "HISS in our DFT code: both charges' relaxations, the points of both curves, and the searches for lower electronic states (170 atoms): 244 s on one H100.", "HISS relaxation of the perfect supercell, and band edges in the primitive cell, in our DFT code (170 atoms): 51 s on one H200.", "r²SCAN in our DFT code: both charges' relaxations, the points of both curves, and the searches for lower electronic states (170 atoms): 1,160 s on 32 vCPUs (AMD EPYC 9755).", "r²SCAN relaxation of the perfect supercell, and band edges in the primitive cell, in our DFT code (170 atoms): 20 s on 32 vCPUs (AMD EPYC)."]}